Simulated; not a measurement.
{"property": "formation energy and charge levels of a defect in a 2D semiconductor or insulator", "host": "monolayer MoTe₂ (2H)", "formula": "MoTe2", "defect": "K on a site of Mo", "symbol": "K_Mo", "series": ["Atoms on a site of Mo, in monolayer MoTe₂, with what is put in changing", "Monolayers with K on the site of a cation, with the host changing"], "method": "Plane-wave PAW DFT in our DFT code, on a free-standing monolayer that repeats only in its plane, with no symmetry and no vibrations. r²SCAN+rVV10 made 77 rough relaxations in a cell of 36 sites at one k-point, from different sites, remade bonds, random moves and net spins, and from the lowest neutral shapes among 120 relaxations in a learned potential. The search had no starts from the learned potential PET-MAD. In 3,051 other cases its starts gave a neutral form over 0.1 eV (4% of a typical gap) below the other first starts' in 1.0%, and such a form of another defect in 2.4%. That test covered only neutral states. r²SCAN+rVV10 relaxed the lowest few at each charge in the main cell of 108 sites at Γ, and HSE06, which has no dispersion here, relaxed the lowest few of those, and each charge's shape at the next. r²SCAN+rVV10 also tried HSE06's lowest. rev-vdW-DF2 relaxed only r²SCAN+rVV10's lowest, or failing that HSE06's. Each of these three functionals has its own lattice, which is held. Forces were brought under 0.025 eV/Å. The charges from −2 to +2 were tried. The screened hybrid is a single point on HSE06's structure. It is r²SCAN with a share of exact exchange that follows the sheet's calculated screening, from 5% at short range to 100% at long range. Spin–orbit coupling is only in the values that name it, which are single points with any moment along the normal. Each listed charge's lowest state in the main cell was tested by our DFT code's search for lower electronic states. A charged cell is corrected to a lone defect by our own form of the dielectric-slab correction (after Komsa and others, Phys. Rev. X 4, 031044), with r²SCAN+rVV10's static polarisabilities and the far atoms' potentials.", "lab_check_and_known_error": "This kind missed its lab check for levels, sites and ionisation energies, and passed it for the type of doping. The levels were measured by tunnelling in Mo and W dichalcogenides on substrates, while these sheets are free, and are themselves uncertain by 0.1 to 0.35 eV. With spin–orbit shifts added, HSE06's one-electron levels missed 21 measured depths by 0.30 eV on average (14% of the gap, against a mark of 10%), mostly by being shallower, and ordered 87% of clearly different pairs rightly. Its charge transition levels missed 12 by 0.29 eV (15%), the screened hybrid's by 0.27 (14%), and both ordered only 55% rightly. HSE06 had the measured type of doping in 24 of 26 cases, and the site, shape or spin in 10 of 14, some of them measured on thicker crystals, and two hosts' ionisation energies missed by 3% on average. Before doubtful measurements were set aside those were 25 of 29, 10 of 15 and, for three hosts, 6%. No formation energy was checked against a measurement. In r²SCAN+rVV10, and mostly in Mo and W dichalcogenides, a cell about twice as large moved formation energies and levels by 0.02 eV on average (under 1% of the mean energy or gap), though a shallow carrier's can move by 0.2. In that functional VASP repeated 49 formation energies to 0.02 eV on average (0.7% of their mean size), and 99 levels to under 0.01 eV (0.3% of the gap). In 59 cases from across this kind, a search with three times the starts found an HSE06 state that was over 0.1 eV lower (4% of a typical gap) at 10 of 195 charges, by up to 0.85 eV, though at none in a Mo or W dichalcogenide.", "definitions": "A defect counts as named while its guests stay near their sites and no other atom leaves its own by most of a bond. Other defects of the same atoms, such as swaps, weren't searched in full. Charge transition levels are thermodynamic, between the lowest shapes and spins found at each charge, and include the weakly screened energy of charging a sheet in vacuum. Of the band gaps, only the screened hybrid's and G₀W₀'s have that energy too, so a level just beyond another method's edge (a negative depth) can be inside a free sheet's gap. The screened hybrid's depths can be a few tenths of an eV too large, as its gap is mostly wider than G₀W₀'s and lacks spin–orbit coupling. A substrate or a dielectric would narrow the gap, and make donors and acceptors shallower. A carrier spreads over the cell if its mean weight on the outer half of the atoms is over 60% of that on all. A charge that is only such a carrier isn't counted, and a method that doesn't hold a charge has no value for its levels. A defect that is positive at mid-gap acts as a donor, and one that is negative as an acceptor, while a neutral one may still be a deep trap. There two charges are given where a level lies within 0.1 eV, and a neutral defect's spread carrier counts as given up. The screening length is 2π times the in-plane polarisability. One-electron levels are Kohn–Sham eigenvalues above that method's valence band, aligned by the far atoms with no charge correction. They're among the ten bands on either side of the last filled one, less those that spread over the cell. Without spin or spin–orbit coupling each holds two electrons. HSE06's solid reservoirs have r²SCAN+rVV10's cells, which are scaled to its own minimum unless they hold layers, chains or molecules. In a limit that is rich in one of the host's elements, the monolayer sets the other's, and no further compound is considered. A method in which the monolayer is unstable against its elements has no such limits. Heights count from the bent sheet, and nearest atoms are in Å from the defect's middle, with z along the normal. Moments are Hirshfeld's. A small v is a vacancy.", "notes": ["In HSE06 neutral K_Mo is metastable, since the neutral vacancy and a neutral adatom of K far from it, each from its own search, are together 1.33 eV lower. No barrier between them was calculated.", "K_Mo(+1) is counted, in r²SCAN+rVV10 and the runs that start from it, with another shape. There: One K lies 0.52 Å along the normal from a site of Mo, with 6 Te at 3.01 (×3) and 3.18 (×3) Å and 6 Mo at 3.78 Å.", "K_Mo(0) has its K 0.18 Å from the site in r²SCAN+rVV10, from which rev-vdW-DF2 starts, against HSE06's 0.02.", "K_Mo(-1) has another spin within 0.05 eV in HSE06, so its spin is undecided.", "K_Mo(-2) has another spin within 0.05 eV in HSE06, so its spin is undecided.", "In r²SCAN+rVV10 the level to the charge +2 lies well inside the valence band, and isn't listed.", "The charge -3 wasn't tried, and may be stable too.", "In HSE06 the charge +1 is stable over less than 0.15 eV, which is within the method's error."], "host_values": {"lattice_constants_Å": {"HSE06": [3.512], "r²SCAN+rVV10": [3.54], "rev-vdW-DF2": [3.538]}, "bonds_in_HSE06_Å": {"Mo–Te": [2.7]}, "band_gap_eV": {"HSE06": 1.57, "screened hybrid": 1.9, "r²SCAN+rVV10": 1.17, "rev-vdW-DF2": 1.11, "r²SCAN+rVV10 with spin–orbit coupling": 1.04, "G₀W₀ from r²SCAN, on HSE06's structure": 1.67}, "valence_band_from_the_vacuum_eV": {"HSE06": -5.22, "screened hybrid": -5.4, "r²SCAN+rVV10": -5.08, "rev-vdW-DF2": -5.08, "r²SCAN+rVV10 with spin–orbit coupling": -4.95}, "static_screening_length_in_r²SCAN+rVV10_Å": 67.6, "carriers_trapped_by_the_perfect_sheet": {"about": "In the same cells and methods, the sheet with no defect was searched for a pair of holes or of electrons that traps itself, from joined atoms and broken bonds, and in HSE06 for a single carrier, from a few distortions. A positive depth means that they are lower trapped than in the band, and a negative one that the state is metastable. No barrier to trapping was calculated, and none of this was checked against a measurement.", "states": [{"carriers": "an electron", "structure_in_HSE06": "No bond is made or broken. The largest moment is 0.78 μB, on Mo.", "transition": "(0/-1)", "below_the_conduction_band_eV": {"HSE06": -0.06, "screened hybrid": 0.02}}, {"carriers": "two electrons", "structure_in_HSE06": "No bond is made or broken. The largest moment is 0.80 μB, on Mo.", "transition": "(0/-2)", "below_the_conduction_band_eV": {"HSE06": -0.33, "screened hybrid": -0.24}}]}, "formation_energy_eV_per_formula_unit": {"HSE06": -1.0, "r²SCAN+rVV10": -0.66, "rev-vdW-DF2": -0.53}}, "formation_energy_when_neutral_eV": {"from bcc K and bcc Mo": {"HSE06": 4.94, "r²SCAN+rVV10": 4.13, "rev-vdW-DF2": 4.1}, "on the two limits": "They are lower bounds, since a guest's own compounds with the host's elements may form first, which can raise them by several eV.", "Mo-rich, with K from bcc K": {"HSE06": 4.94, "r²SCAN+rVV10": 4.13, "rev-vdW-DF2": 4.1}, "Te-rich, with K from bcc K": {"HSE06": 3.94, "r²SCAN+rVV10": 3.47, "rev-vdW-DF2": 3.57}}, "charge_with_the_Fermi_level_at_mid_gap": {"HSE06": "-1", "screened hybrid": "-1", "r²SCAN+rVV10": "-1", "rev-vdW-DF2": "0 or -1"}, "charges_stable_within_the_gap": {"HSE06": [1, 0, -1, -2], "screened hybrid": [1, 0, -1, -2]}, "charge_transition_levels": [{"transition": "(+1/0)", "caution": "Some of these results are doubtful; see the notes after them.", "from_the_vacuum_eV": {"HSE06": -5.17, "screened hybrid": -5.15, "r²SCAN+rVV10": -5.14, "rev-vdW-DF2": -5.09, "r²SCAN+rVV10 with spin–orbit coupling": -5.12}, "above_the_valence_band_eV": {"HSE06": 0.05, "screened hybrid": 0.25, "r²SCAN+rVV10": -0.07, "rev-vdW-DF2": -0.01, "r²SCAN+rVV10 with spin–orbit coupling": -0.18}, "below_the_conduction_band_eV": {"HSE06": 1.52, "screened hybrid": 1.65, "r²SCAN+rVV10": 1.24, "rev-vdW-DF2": 1.12, "r²SCAN+rVV10 with spin–orbit coupling": 1.21}, "notes_on_the_results": {"caution": ["At the charge +1, r²SCAN+rVV10 has another shape or spin than HSE06, and rev-vdW-DF2 starts from that."]}}, {"transition": "(0/-1)", "from_the_vacuum_eV": {"HSE06": -4.63, "screened hybrid": -4.6, "r²SCAN+rVV10": -4.61, "rev-vdW-DF2": -4.55, "r²SCAN+rVV10 with spin–orbit coupling": -4.57}, "above_the_valence_band_eV": {"HSE06": 0.58, "screened hybrid": 0.8, "r²SCAN+rVV10": 0.47, "rev-vdW-DF2": 0.53, "r²SCAN+rVV10 with spin–orbit coupling": 0.37}, "below_the_conduction_band_eV": {"HSE06": 0.99, "screened hybrid": 1.11, "r²SCAN+rVV10": 0.71, "rev-vdW-DF2": 0.58, "r²SCAN+rVV10 with spin–orbit coupling": 0.67}}, {"transition": "(-1/-2)", "from_the_vacuum_eV": {"HSE06": -3.96, "screened hybrid": -3.95, "r²SCAN+rVV10": -3.94, "rev-vdW-DF2": -3.88, "r²SCAN+rVV10 with spin–orbit coupling": -3.91}, "above_the_valence_band_eV": {"HSE06": 1.25, "screened hybrid": 1.44, "r²SCAN+rVV10": 1.14, "rev-vdW-DF2": 1.2, "r²SCAN+rVV10 with spin–orbit coupling": 1.04}, "below_the_conduction_band_eV": {"HSE06": 0.32, "screened hybrid": 0.46, "r²SCAN+rVV10": 0.03, "rev-vdW-DF2": -0.09, "r²SCAN+rVV10 with spin–orbit coupling": 0.0}}], "agreement_of_the_methods": "HSE06, r²SCAN+rVV10 and rev-vdW-DF2 agree on the sign of the formation energy from the elements, and span 0.84 eV, or 17% of the largest. HSE06, screened hybrid, r²SCAN+rVV10 and rev-vdW-DF2 agree on its charge at mid-gap, though a level lies close to there. From the vacuum, the 4 functionals' (+1/0) levels span 0.08 eV, or 5% of HSE06's gap. From the vacuum, the 4 functionals' (0/-1) levels span 0.08 eV, or 5% of HSE06's gap. From the vacuum, the 4 functionals' (-1/-2) levels span 0.08 eV, or 5% of HSE06's gap.", "states": [{"charge": 1, "method": "HSE06", "net_spin_μB": 0, "structure": "One K lies on a site of Mo, with 6 Te at 3.07 Å and 6 Mo at 3.75 Å.", "Bader_charges_e": ["K +0.66"], "one_electron_levels_in_the_gap_eV": {"HSE06": ["0.62 (×2): empty, 71% on Mo, 27% on Te", "0.81: empty, 58% on Mo, 38% on Te", "1.20: empty, 74% on Mo, 26% on Te"], "r²SCAN+rVV10 with spin–orbit coupling": ["0.18 (×2): empty", "0.24 (×2): empty", "0.35 (×2): empty", "0.78 (×2): empty"]}, "charge_correction_eV": 0.61, "nearest_atoms": ["K 0.00 0.00 -0.04", "Te 0.00 2.42 1.86", "Te 2.10 -1.21 1.86", "Te -2.10 -1.21 1.86", "Te 0.00 2.45 -1.89", "Te 2.12 -1.22 -1.89", "Te -2.12 -1.22 -1.89", "Mo -1.77 3.31 -0.01", "Mo 1.98 -3.18 -0.01", "Mo 3.75 -0.12 -0.01", "Mo 1.77 3.31 -0.01", "Mo -1.98 -3.18 -0.01", "Mo -3.75 -0.12 -0.01"]}, {"charge": 0, "method": "HSE06", "net_spin_μB": 1, "structure": "One K lies on a site of Mo, with 6 Te at 3.06 (×5) and 3.08 Å and 6 Mo at 3.70 (×4) and 3.74 (×2) Å.", "largest_moments_μB": ["Mo 0.49", "Mo 0.46", "Mo 0.20", "Mo 0.16", "Mo -0.13", "Mo -0.13", "Mo 0.12"], "Bader_charges_e": ["K +0.65"], "one_electron_levels_in_the_gap_eV": {"HSE06": ["0.05 (×2): up, filled, 52% on Te, 46% on Mo", "0.62: up, empty, 69% on Mo, 29% on Te", "0.73: up, empty, 56% on Mo, 40% on Te", "1.17: up, empty, 74% on Mo, 26% on Te", "0.67: down, empty, 71% on Mo, 27% on Te", "0.83: down, empty, 66% on Mo, 32% on Te", "1.14: down, empty, 66% on Mo, 31% on Te", "1.51: down, empty, 68% on Mo, 31% on Te"], "r²SCAN+rVV10 with spin–orbit coupling": ["0.00: filled", "0.20: empty", "0.29 (×2): empty", "0.42: empty", "0.57: empty", "0.73: empty", "1.04: empty"]}, "nearest_atoms": ["K 0.00 0.00 -0.02", "Te 0.01 2.40 1.88", "Te 2.09 -1.19 1.88", "Te 0.01 2.41 -1.90", "Te 2.10 -1.20 -1.90", "Te -2.11 -1.22 -1.89", "Te -2.10 -1.21 1.87", "Mo 1.81 3.23 -0.01", "Mo 3.71 -0.05 -0.01", "Mo -1.72 3.28 0.00", "Mo 1.98 -3.13 0.00", "Mo -1.98 -3.17 0.00", "Mo -3.74 -0.13 0.00"], "next_states_found": [{"higher_by_eV": {"HSE06": 0.09}, "net_spin_μB": 3, "structure": "One K lies 0.06 Å sideways from a site of Mo, with 6 Te at 3.05 (×4) and 3.08 (×2) Å and 6 Mo at 3.60, 3.65, 3.68, 3.73 and 3.80 (×2) Å. Its moments are opposed (a broken-symmetry state), so this isn't a true gap between multiplets."}, {"higher_by_eV": {"HSE06": 0.13}, "net_spin_μB": 5, "structure": "One K lies 0.25 Å sideways from a site of Mo, with 6 Te at 3.06 (×2) and 3.09 (×4) Å and 6 Mo at 3.46 (×2), 3.64 (×2) and 3.92 (×2) Å."}]}, {"charge": -1, "method": "HSE06", "net_spin_μB": 2, "structure": "One K lies on a site of Mo, with 6 Te at 3.06 Å and 6 Mo at 3.67 (×2), 3.70 (×2) and 3.74 (×2) Å.", "largest_moments_μB": ["Mo 0.63", "Mo 0.56", "Mo 0.56", "Mo 0.53", "Mo 0.19", "Mo -0.17", "Mo 0.15"], "Bader_charges_e": ["K +0.65"], "one_electron_levels_in_the_gap_eV": {"HSE06": ["0.03: up, filled, 75% on Te, 20% on Mo, 5% on K", "0.08 (×2): up, filled, 68% on Mo, 31% on Te", "0.15: up, filled, 76% on Te, 19% on Mo, 5% on K", "0.73: up, empty, 53% on Mo, 43% on Te", "1.12: up, empty, 74% on Mo, 25% on Te", "0.02: down, filled, 75% on Te, 20% on Mo, 5% on K", "0.08: down, filled, 75% on Te, 20% on Mo, 5% on K", "0.92: down, empty, 68% on Mo, 29% on Te", "1.06: down, empty, 68% on Mo, 30% on Te", "1.32: down, empty, 65% on Mo, 33% on Te"], "r²SCAN+rVV10 with spin–orbit coupling": ["0.01: filled", "0.10: filled", "0.29: empty", "0.53: empty", "0.56: empty", "0.68: empty", "0.74: empty"]}, "charge_correction_eV": 0.67, "nearest_atoms": ["K 0.00 0.00 0.00", "Te 0.00 2.42 -1.87", "Te 0.00 2.42 1.87", "Te 2.08 -1.18 1.91", "Te 2.08 -1.18 -1.91", "Te -2.09 -1.18 1.91", "Te -2.09 -1.18 -1.91", "Mo 1.92 -3.13 0.00", "Mo -1.93 -3.14 0.00", "Mo 3.69 -0.10 0.00", "Mo -3.70 -0.11 0.00", "Mo -1.75 3.30 0.00", "Mo 1.76 3.30 0.00"], "next_states_found": [{"higher_by_eV": {"HSE06": 0.01}, "net_spin_μB": 0, "structure": "One K lies on a site of Mo, with 6 Te at 3.06 Å and 6 Mo at 3.69 (×3), 3.71 and 3.73 (×2) Å. Its moments are opposed (a broken-symmetry state), so this isn't a true gap between multiplets."}, {"higher_by_eV": {"HSE06": 0.13}, "net_spin_μB": 4, "structure": "One K lies 0.10 Å sideways from a site of Mo, with 6 Te at 3.04 (×4) and 3.08 (×2) Å and 6 Mo at 3.59 (×2), 3.70, 3.72, 3.78 and 3.80 Å."}]}, {"charge": -2, "method": "HSE06", "net_spin_μB": 3, "structure": "One K lies on a site of Mo, with 6 Te at 3.05 Å and 6 Mo at 3.69 Å.", "largest_moments_μB": ["Mo 0.56", "Mo 0.56", "Mo 0.55", "Mo 0.54", "Mo 0.54", "Mo 0.54", "Mo 0.17"], "Bader_charges_e": ["K +0.65"], "one_electron_levels_in_the_gap_eV": {"HSE06": ["0.13 (×2): up, filled, 66% on Mo, 32% on Te", "0.16 (×2): up, filled, 75% on Te, 20% on Mo, 5% on K", "0.26: up, filled, 49% on Te, 46% on Mo", "1.01: up, empty, 74% on Mo, 25% on Te", "0.04 (×3): down, filled, 53% on Te, 46% on Mo", "0.19 (×2): down, filled, 76% on Te, 20% on Mo, 5% on K", "1.28 (×2): down, empty, 70% on Mo, 28% on Te", "1.45: down, empty, 65% on Mo, 33% on Te"], "r²SCAN+rVV10 with spin–orbit coupling": ["0.04 (×2): filled", "0.08 (×2): filled", "0.11 (×2): filled", "0.22: filled", "0.69: empty", "0.74 (×2): empty", "0.90: empty"]}, "charge_correction_eV": 2.66, "nearest_atoms": ["K 0.00 0.00 -0.01", "Te 0.00 2.37 1.91", "Te -2.05 -1.18 1.91", "Te 2.05 -1.18 1.91", "Te -2.06 -1.19 -1.93", "Te 2.06 -1.19 -1.93", "Te 0.00 2.38 -1.93", "Mo -1.94 -3.14 0.00", "Mo 3.69 -0.11 0.00", "Mo 1.75 3.25 0.00", "Mo -1.75 3.25 0.00", "Mo -3.69 -0.11 0.00", "Mo 1.95 -3.14 0.00"], "next_states_found": [{"higher_by_eV": {"HSE06": 0.02}, "net_spin_μB": 1, "structure": "One K lies on a site of Mo, with 6 Te at 3.06 Å and 6 Mo at 3.70 (×4) and 3.71 (×2) Å. Its moments are opposed (a broken-symmetry state), so this isn't a true gap between multiplets."}, {"higher_by_eV": {"HSE06": 0.31}, "net_spin_μB": 5, "structure": "One K lies 0.13 Å sideways from a site of Mo, with 6 Te at 3.03 (×4) and 3.08 (×2) Å and 6 Mo at 3.62 (×2), 3.74, 3.76 and 3.87 (×2) Å."}]}], "run_times": ["r²SCAN+rVV10 single point in our DFT code (36 atoms): 14 s on 4 vCPUs (AMD EPYC).", "r²SCAN+rVV10 rough relaxations of the search, up to eight in turn, in our DFT code, 25 runs (36 atoms): 36 to 1,907 s each on 4 vCPUs (AMD EPYC 9755).", "relaxations with a learned potential, and not DFT (36 atoms): 10 s on one shared H100.", "r²SCAN+rVV10 single point in our DFT code, 6 runs (108 atoms): 43 to 261 s each on 16 vCPUs (AMD EPYC, AMD EPYC 9755).", "r²SCAN+rVV10 relaxation in our DFT code, 17 runs (108 atoms): 206 to 702 s each on 16 vCPUs (AMD EPYC 9755, Intel Xeon 6975P-C).", "HSE06 single point in our DFT code (108 atoms): 14 s on one H100.", "HSE06 relaxation in our DFT code, 16 runs (108 atoms): 15 to 43 s each on one H100.", "HSE06 search for a lower electronic state in our DFT code, 4 runs (108 atoms): 57 to 152 s each on one H100.", "r²SCAN+rVV10 search for a lower electronic state in our DFT code, 5 runs (108 atoms): 558 to 4,337 s each on 16 vCPUs (AMD EPYC 9755, Intel Xeon 6975P-C).", "screened hybrid single point in our DFT code (108 atoms): 31 s on one H200.", "screened hybrid single point with a search for a lower electronic state in our DFT code, 4 runs (108 atoms): 51 to 196 s each on one H100.", "rev-vdW-DF2 single point in our DFT code (108 atoms): 26 s on 16 vCPUs (AMD EPYC).", "rev-vdW-DF2 relaxation with a search for a lower electronic state in our DFT code, 4 runs (108 atoms): 106 to 657 s each on 16 vCPUs (AMD EPYC 9755, Intel Xeon 6975P-C).", "r²SCAN+rVV10 spin–orbit single point in our DFT code (108 atoms): 15 s on one H200.", "r²SCAN+rVV10 spin–orbit single point with a search for a lower electronic state in our DFT code, 4 runs (108 atoms): 24 to 71 s each on one H100."]}